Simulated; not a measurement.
{"property": "XPS core-level shifts at a defect", "host": "β-Si₃N₄", "formula": "Si3N4", "space_group": "P6_3/m", "defect": "P on a site of Si next to an interstitial O", "symbol": "P_Si–O_i(-1)", "charge": -1, "series": ["Core-level shifts of O in β-Si₃N₄", "Core-level shifts of P in β-Si₃N₄", "Core-level shifts of the host's atoms around a guest on a site of Si next to an interstitial O in β-Si₃N₄"], "method": "Every value is calculated by DFT, and not measured, in the plane-wave PAW program VASP 6.6.1. The cell has 168 sites, on a lattice from r²SCAN in our DFT code, with one mean-value k-point, a cutoff of 410 eV and the PAW files N, O, P_GW and Si_GW. The start is the lowest state of this charge in an earlier search of many sites, shapes and spins, in r²SCAN and HSE06. Its relaxation is in the meta-GGA r²SCAN, as a closed shell. That state's bonds, charges and core levels are used to choose at most three atoms, within 5.5 Å of the defect. On that structure, r²SCAN, the screened hybrid HSE06 and the GGA PBEsol give each one's binding energy as the difference of two total energies (ΔSCF), without and with a whole core hole. Its electron leaves the cell, the valence electrons relax, and the atoms and the other core electrons are held. The hole has no spin, and there is no spin–orbit coupling. Such an energy holds a constant of the PAW file, so only its shift is given, from a reference in the same supercell. Our own code aligns each cell with the perfect one by its far atoms' core levels, and takes out the potential of a charged defect's images, as Kumagai and Oba's point charges (Phys. Rev. B 89, 195205) in the crystal's calculated static permittivity. Bader charges are from critic2, with the smooth valence density summed in the whole density's basins, so they can differ from all-electron ones. The warm-ups start from neutral atoms' density, which in a charged cell draws a harmless warning from VASP's mixer (BRMIX).", "definitions": "A positive shift is to a higher binding energy. It's that between two peaks of one sample, with one Fermi level, in the limit of few defects. A defect that moves the Fermi level also moves all the peaks together, which isn't counted. A charged defect's own potential is counted, with no screening by free carriers or by a nearby defect of the other sign. The initial-state part is from the Kohn–Sham core level in the ground state, and the screening part is the rest, which is negative where the electrons screen the hole better than at the reference. The final state is the one that an SCF with a closed shell reached, and there are no satellites, widths or intensities. Few atoms lie beside a dilute defect, so a shift doesn't show that its peak could be seen. A small v is a vacancy.", "lab_check": "This method missed its lab check, whose mark was a mean miss of 25%. On 36 shifts of a host's atom with one or two known bonds changed, r²SCAN's mean miss was 0.63 eV, or 56% of the measured shifts' mean size (59% in HSE06 and 52% in PBEsol). Of the 34 that were measured at 0.3 eV or more, it gave 33 the right sign and 1 almost no shift, but it gave the smaller shift of Si–H in silicon the wrong sign. All are lines of O, C, Si, Ge or As, so no metal's line was checked, and none was measured at a lone defect in a bulk crystal. They are of the same bond at a surface, at an interface or in a film, where its strain, screening and charge differ. Our shift was too large in 13 of the 14 where our defect was charged (mostly O–H), and too small in 15 of the 22 where it was neutral. On 6 shifts between two forms of a guest, mostly in heavily doped or implanted samples, r²SCAN's mean miss was 2.55 eV (89%), with every sign right. Most of that miss is from two shifts in SiO₂ between forms of opposite charge, which it made about 2.5 times too large.", "known_error": "In our tests in r²SCAN, a cell about twice as large moved 35 shifts at 16 charged defects by a mean 0.02 eV (1.5% of their mean size) and at most 0.08, and 12 shifts at 6 neutral ones by a mean 0.04 eV (6%) and at most 0.15, at a deep defect in silicon. A cutoff of 600 eV with harder PAW files for the light elements moved 20 shifts by a mean 0.01 eV (0.7%). Like atoms' core levels in the perfect cells differ by up to 0.04 eV, and mostly by under 0.01, so a shift of under 0.1 eV means little. Searching 61 defects again, with three times the random moves, found a lower state at 7 of their 183 stable charges (4%).", "notes": ["A list of an atom's neighbours stops at twelve or fourteen, and may skip mere contacts, so more atoms can lie within its range of lengths.", "In our tests on a few gas molecules, the frozen core of this PAW file for P made P 2p shifts about 8% larger than all-electron ΔSCF's in PySCF."], "lines": [{"line": "O 1s", "atom": "O1", "which": "the defect's own O", "neighbours_in_r²SCAN": "1 P at 1.49 Å", "Bader_charge_in_r²SCAN_e": -1.52, "against": "the line of O_N(+1) in the same crystal", "shift_eV": {"r²SCAN": -4.59, "HSE06": -4.61, "PBEsol": -4.39}, "agreement_between_methods": "The three methods agree on the sign. They span 0.22 eV, or 5% of their mean size.", "parts_in_r²SCAN_eV": {"initial_state": -4.65, "screening": 0.06}, "alignment_and_images_included_in_r²SCAN_eV": -0.8, "reference_sites_in_r²SCAN": [{"neighbours": "3 Si at 1.80 Å", "Bader_charge_e": -1.69}]}, {"line": "P 2p", "atom": "P2", "which": "the defect's own P", "neighbours_in_r²SCAN": "1 O at 1.49 Å and 3 N at 1.66 to 1.69 Å", "Bader_charge_in_r²SCAN_e": 3.5, "against": "the line of P_Si(+1) in the same crystal", "shift_eV": {"r²SCAN": -1.74, "HSE06": -1.77, "PBEsol": -1.7}, "agreement_between_methods": "The three methods agree on the sign. They span 0.07 eV, or 4% of their mean size.", "parts_in_r²SCAN_eV": {"initial_state": -1.88, "screening": 0.14}, "alignment_and_images_included_in_r²SCAN_eV": -0.8, "reference_sites_in_r²SCAN": [{"neighbours": "4 N at 1.65 to 1.66 Å", "Bader_charge_e": 3.45}]}, {"line": "N 1s", "atom": "N5", "which": "the N whose bonds the defect changes most, or one of several such, which is on or near a site of its own, 1.7 Å from the nearest part of the defect", "neighbours_in_r²SCAN": "1 P at 1.69 Å and 2 Si at 1.76 to 1.77 Å", "Bader_charge_in_r²SCAN_e": -2.23, "against": "the line of N on the same kind of site in the perfect crystal", "shift_eV": {"r²SCAN": 0.08, "HSE06": 0.09, "PBEsol": 0.04}, "shift_from_the_mean_line_of_all_its_sites_eV": {"r²SCAN": 0.18, "HSE06": 0.19, "PBEsol": 0.14}, "agreement_between_methods": "The three methods agree that it's within 0.1 eV of zero. They span 0.05 eV.", "parts_in_r²SCAN_eV": {"initial_state": 0.15, "screening": -0.07}, "alignment_and_images_included_in_r²SCAN_eV": -0.37, "reference_sites_in_r²SCAN": [{"is_this_atom's": true, "share": 0.75, "neighbours": "3 Si at 1.73 to 1.74 Å", "Bader_charge_e": -2.31, "shift_from_the_mean_eV": 0.1}, {"share": 0.25, "neighbours": "3 Si at 1.73 Å", "Bader_charge_e": -2.31, "shift_from_the_mean_eV": -0.3}]}], "structure_in_r²SCAN": {"shape": "One O lies between the sites, with 1 P at 1.49 Å, 9 N at 2.48 to 2.90 Å and 2 Si at 2.64 to 2.73 Å. One P lies between the sites, with 1 O at 1.49 Å and 3 N at 1.66 to 1.69 Å. A 4-fold site of Si is empty, 2.63 Å from the O and 1.14 Å from the P. Those two atoms are 1.49 Å apart.", "largest_force_eV_per_Å": 0.03, "triplet_above_the_closed_shell_at_this_structure_and_k_point_eV": 4.68, "nearest_and_most_shifted_atoms": {"columns": "atom, x, y and z (Å from the defect's middle), Bader charge (e), and initial-state shift (eV; N 1s, O 1s, P 2p and Si 2p) from its own site in the perfect crystal, or for one of the defect's own atoms from its reference", "rows": ["O1 -1.231 0.614 0.002 -1.52 -4.65", "P2 0.108 -0.049 -0.001 +3.50 -1.88", "N3 -0.263 -1.671 -0.002 -2.24 +0.14", "N4 0.947 0.427 1.387 -2.23 +0.14", "N5 0.945 0.428 -1.389 -2.23 +0.15", "N6 2.568 -1.649 0.000 -2.21 -2.75", "N7 0.176 2.759 -0.001 -2.30 -0.48", "N8 -3.811 0.796 -0.001 -2.29 -0.56", "Si9 -1.504 3.244 0.000 +3.08 -0.33", "Si10 -3.494 -0.911 -0.003 +3.08 -0.33", "Si11 0.926 2.196 1.455 +3.08 -0.24", "Si12 0.927 2.196 -1.456 +3.08 -0.24", "Si13 1.108 -0.574 2.828 +3.08 -0.10", "Si14 1.107 -0.575 -2.830 +3.08 -0.09", "Si15 -1.116 -2.142 1.461 +3.08 -0.25", "Si16 -1.116 -2.141 -1.466 +3.08 -0.25", "Si17 4.042 -0.956 0.000 +3.07 -1.42", "Si18 2.316 -3.260 -0.002 +3.07 -1.40", "N19 3.945 0.804 -0.001 -2.31 -0.72", "N20 1.488 -3.840 -1.453 -2.32 -0.67", "N21 4.963 -1.344 -1.460 -2.32 -0.71", "N22 4.964 -1.344 1.462 -2.32 -0.71", "N23 3.869 -4.113 -0.004 -2.32 -0.83"]}, "references": {"O_N(+1)": "One O lies on a 3-fold site of N, with 3 Si at 1.80 Å. The site of N that holds O is of kind 2 of 2, which has 3 Si at 1.73 Å in the perfect crystal.", "P_Si(+1)": "One P lies on a 4-fold site of Si, with 4 N at 1.65 to 1.66 Å."}, "primitive_cell_Å": ["0.0000 0.0000 -2.9061", "3.8027 -6.5865 0.0000", "-7.6055 0.0000 0.0000"], "supercell_matrix": [[0, 2, 1], [0, 1, -1], [-4, -1, 0]], "nearest_image_Å": 13.2}, "run_times": ["r²SCAN relaxation in VASP, with core levels and a triplet's single point, 3 runs (168 to 169 atoms): 621 to 785 s each on 16 vCPUs (AMD EPYC).", "r²SCAN relaxation of the perfect cell in VASP, with core levels and Bader charges (168 atoms): 447 s on 16 vCPUs (AMD EPYC).", "r²SCAN single point in VASP, and its Bader charges in critic2, 4 runs (168 to 169 atoms): 211 to 279 s each on 16 vCPUs (AMD EPYC).", "r²SCAN single points without a core hole and with each, in VASP, from a semilocal warm-up, 4 runs (168 to 169 atoms): 317 to 1,120 s each on 16 vCPUs (AMD EPYC, Intel Xeon).", "HSE06 single point without a core hole, in VASP, from a semilocal warm-up, 4 runs (168 to 169 atoms): 534 to 809 s each on 16 vCPUs (AMD EPYC, Intel Xeon).", "HSE06 single point with a core hole, in VASP, from a semilocal warm-up, 7 runs (168 to 169 atoms): 574 to 1,702 s each on 16 vCPUs (AMD EPYC, Intel Xeon).", "PBEsol single points without a core hole and with each, in VASP, from a semilocal warm-up, 4 runs (168 to 169 atoms): 159 to 460 s each on 16 vCPUs (AMD EPYC, Intel Xeon).", "PBEsol single point without a core hole, in VASP, from a semilocal warm-up (168 atoms): 168 s on 16 vCPUs (AMD EPYC)."]}